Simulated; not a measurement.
{"property": "migration barrier of a dopant or an impurity", "host": "HfO2", "host_structure": "monoclinic", "guest": "Co", "defect": "interstitial Co", "charge": 2, "unpaired_electrons": 1, "choice_of_charge": "A rough first look in r²SCAN tried the charges +3, +2, +1 and 0. This one was taken as the lowest of those over part of the gap. It needn't be the stable one at a given Fermi level.", "definition": "The highest point of the lowest path that was found on which the guest can travel without end in at least one direction, counted from the defect's lowest form (a form is a relaxed local minimum), at a fixed charge and spin. As for diffusion in equilibrium, the path needn't pass through that form, though a guest that starts there has to get out of it first. The guest may take a host atom's site while that atom stays beside it (within 3.3 Å for the lowest form, unless the path has a lower one, and about 4.7 Å on the way, or 0.3 Å more in the larger cell). It leaves out the energy to form the defect, and any trapping at others.", "method": "Plane-wave PAW DFT in our DFT code, on the host's r²SCAN lattice, with the supercell fixed and all atoms free. Forms were relaxed from many starts and joined by climbing-image elastic bands, in r²SCAN at 420 eV, in 96 sites with one mean-value k-point. The search then went on from its low forms and hops in 240 sites with the Γ point. In all it took 260 relaxations and 153 bands in r²SCAN. r²SCAN's barrier is from single points on the deciding structures, at 520 eV with one mean-value k-point. HSE06's adds to each of those the change from r²SCAN to HSE06 in the 96-site cell, where both relaxed the forms and the bands. HSE06 had no search of its own. The number of unpaired electrons was held, and a path on which it changes could be lower. A charged cell has a uniform background, and no correction, which would nearly cancel in a barrier. There is no zero-point, thermal, spin–orbit or added dispersion term.", "known_errors": "Against measured barriers of interstitials, r²SCAN missed 13 in covalent semiconductors, mostly silicon, by 0.11 eV on average (at worst 0.75 too low); 5 of H, Li and He in TiO₂, SnO₂ and In₂O₃ by 0.42 eV on average (at worst 1.15 too low); and 10 loosely measured ones, most in nitrides, by 0.43 eV on average (at worst 1.15 too low). HSE06 did about as well. None was of a halogen or in HfO₂, ZrO₂ or Al₂O₃, and a measured barrier can include trapping or be along a harder direction. The search can miss a lower form or path. A second one, with other random starts and twice the effort, moved 3 of 97 barriers by over 0.1 eV. VASP, on the same structures, came within 0.02 eV of 18 r²SCAN barriers of closed-shell defects in hosts with a gap, on average, and 0.11 at worst.", "doubts": ["Some of these results are doubtful; see the notes after them."], "migration_barrier_eV": {"r2SCAN": 3.37, "HSE06": 3.42}, "r2SCAN_barrier_is_for_travel": "along [1 0 1]", "directions": {"about": "These are r²SCAN's as relaxed, and those by extent count from form A. Directions and planes are in the conventional cell, and stand for their equivalents, which together may span more dimensions than one path does. All but the lowest had a lighter search, and so are upper bounds.", "r2SCAN_barriers_by_extent_of_travel_eV": {"along [1 0 1]": 3.38, "in all three dimensions": 3.59}}, "path": {"about": "Structures and energies here are r²SCAN's as relaxed, before the final single points, and energies count from form A. A letter stands for all of a form's copies by symmetry, and a hop may be taken either way. Up to five of the lowest forms are listed, with those on the path. Other atoms than those named may lie well off their sites.", "forms": {"A": {"r2SCAN_energy_eV": 0.0, "is": "Co between the sites. Nearest to the guest are 4 O at 1.87 to 1.89 Å."}, "B": {"r2SCAN_energy_eV": 0.97, "is": "Co between the sites. Nearest to the guest are 5 O at 1.87 to 2.19 Å."}, "C": {"r2SCAN_energy_eV": 2.17, "is": "Co between the sites, with a displaced Hf atom 2.5 Å from it. Nearest to the guest are 4 O at 1.79 to 2.05 Å."}, "D": {"r2SCAN_energy_eV": 2.29, "is": "Co between the sites. Nearest to the guest are 4 O at 1.85 to 1.90 Å."}, "E": {"r2SCAN_energy_eV": 2.55, "is": "Co between the sites, with a displaced Hf atom 2.5 Å from it. Nearest to the guest are 4 O at 1.81 to 2.00 Å."}, "F": {"r2SCAN_energy_eV": 2.79, "is": "Co between the sites, with a displaced Hf atom 2.5 Å from it. Nearest to the guest are 4 O at 1.83 to 1.95 Å and 1 O at 2.24 Å."}}, "hops": [{"hop": 1, "between": ["A", "B"], "largest_moves": "Co by 1.3 Å", "r2SCAN_energies_along_it_eV": [0.0, 0.43, 1.21, 1.04, 0.97]}, {"hop": 2, "between": ["F", "B"], "largest_moves": "Hf by 1.6 Å and Co by 1.4 Å", "r2SCAN_energies_along_it_eV": [2.79, 3.03, 3.38, 3.2, 2.51, 1.22, 0.97], "is_the_highest": true, "its_moments_or_occupations_change_on_the_way": true}, {"hop": 3, "between": ["F", "C"], "largest_moves": "Co by 1.6 Å", "r2SCAN_energies_along_it_eV": [2.79, 3.36, 2.86, 2.31, 2.17]}, {"hop": 4, "between": ["B", "C"], "largest_moves": "Co by 2.0 Å and Hf by 1.5 Å", "r2SCAN_energies_along_it_eV": [0.97, 1.62, 2.36, 3.1, 2.77, 2.49, 2.17]}], "a_sequence_of_hops_that_repeats": [1, 2, 3, 4, 1], "at_the_highest_saddle": "Nearest to the guest are 5 O at 1.84 to 2.04 Å.", "in_HSE06": "Its value is from another path than this one, which comes close in r²SCAN."}, "other_spins_with_energies_over_this_lowest_form": [{"unpaired_electrons": 3, "lowest_form_eV": {"r2SCAN": 0.47, "HSE06": 0.23}, "top_of_its_path_eV": {"r2SCAN": 3.1, "HSE06": 2.89}}], "r2SCAN_as_relaxed_by_sites_in_the_supercell_eV": {"96": 3.41, "240": 3.38, "96, for the larger cell's form and saddle": 3.41}, "structures": {"about": "The cells are the host's r²SCAN ones. The atoms are those within 4.5 Å of the guest, in Å from it, as r²SCAN relaxed them. The saddle needn't lie beside the lowest form.", "space_group": "P2_1/c (14)", "conventional_cell_ang": [[5.114, 0.0, 0.0], [0.0, 5.182, 0.0], [-0.871, 0.0, 5.223]], "supercell_ang": [[-3.373, 10.363, -10.446], [3.373, 10.363, 10.446], [14.471, 0.0, 5.223]], "lowest_form": ["Co 0.00 0.00 0.00", "O 0.47 1.63 -0.80", "O -0.47 -1.63 0.80", "O 0.02 0.81 1.71", "O -0.02 -0.81 -1.71", "Hf 1.89 0.22 -1.66", "Hf -1.89 -0.22 1.66", "O 2.30 -1.24 -0.13", "O -2.30 1.23 0.13", "Hf 1.28 2.43 1.09", "Hf -1.28 -2.43 -1.09", "O 2.83 1.27 0.06", "O -2.83 -1.27 -0.06", "Hf 1.27 -2.84 1.09", "Hf -1.27 2.84 -1.09", "O 1.86 -1.33 2.48", "O -1.86 1.33 -2.48", "O 0.48 -3.43 -0.81", "O -0.48 3.43 0.81", "O 0.97 0.87 -3.43", "O -0.97 -0.87 3.43", "Hf 3.46 -0.21 1.51", "Hf -3.46 0.21 -1.51", "Hf 0.79 0.18 3.70", "Hf -0.79 -0.18 -3.70", "O 2.32 1.34 2.69", "O -2.32 -1.34 -2.69", "O 2.78 -1.32 -2.76", "O -2.78 1.32 2.76", "O 3.33 1.38 -2.56", "O -3.33 -1.38 2.56"], "highest_saddle": ["Co 0.00 0.00 0.00", "O 0.27 1.34 -1.23", "O -0.42 1.17 1.39", "O -0.83 -1.29 1.20", "O -0.36 -1.39 -1.40", "O 1.79 -0.89 -0.42", "Hf -2.41 -0.14 0.46", "Hf 0.71 -2.57 0.23", "Hf 1.14 -0.28 -2.48", "Hf 0.68 2.82 0.23", "Hf 0.29 -0.31 2.93", "O 2.39 1.68 0.51", "O -2.36 0.79 -1.86", "O 1.39 -1.85 2.16", "O -2.82 1.76 0.58", "Hf 3.58 0.17 -0.19", "O 2.88 0.73 -2.13", "O -3.34 -1.29 -0.74", "Hf -1.22 2.21 -2.72", "O 1.96 0.80 3.13", "Hf -2.02 2.41 2.44", "O 0.40 1.18 -3.80", "O -0.52 3.76 -1.38", "O -0.01 -3.94 -1.17", "O -0.94 3.86 1.23", "Hf -1.14 -2.84 -2.83", "O -3.49 -1.45 1.81", "O 1.39 3.40 2.14", "O 2.28 -1.82 -3.10", "O -0.44 -3.98 1.45", "O -0.03 -1.33 -4.05", "O -1.33 -1.42 3.80", "Hf -1.99 -2.93 2.43", "O 2.42 -3.53 0.50", "O -0.85 1.28 4.02", "O -3.12 0.78 3.04"]}, "notes_on_the_results": {"doubts": ["If the spin changes on the way, to 3 unpaired electrons, the barrier in r²SCAN could be as low as 3.10 eV. The crossing between the spins wasn't calculated.", "If the spin changes on the way, to 3 unpaired electrons, the barrier in HSE06 could be as low as 2.89 eV. The crossing between the spins wasn't calculated."]}, "warnings_in_any_run_including_those_set_aside": {"cutoff_below_recommended": "The cutoff of 420 eV is below the recommended 500 eV.", "changed_orbitals": "An atom's p, d or f electrons moved to other orbitals or atoms between two SCF runs.", "changed_spin": "The magnetic moment of an atom or the cell changed by 0.6 Bohr magnetons between two SCF runs.", "saddle_point": "The electronic state is probably a saddle point of the energy.", "neb_electronic_states": "The barrier may be based on energies from two different electronic states.", "neb_end_point": "The last end point has a residual force of 0.0835 eV/Å, so the barrier from this end point is underestimated.", "lost_moment": "An atom or the cell lost its initial magnetic moment."}, "run_times": ["a first look at one charge, with several r²SCAN relaxations side by side, in our DFT code (97 atoms): 1,336 s on 16 vCPUs (AMD EPYC).", "a stretch of the search, which is many r²SCAN relaxations and elastic bands, in our DFT code, 25 runs (97 to 241 atoms): 976 to 9,262 s each on 16 vCPUs (AMD EPYC, Intel Xeon).", "r²SCAN single point, in our DFT code, 6 runs (97 atoms): 39 to 73 s each on 16 vCPUs (AMD EPYC, Intel Xeon).", "r²SCAN single point, at the higher cutoff and on the finer mesh, in our DFT code, 9 runs (241 atoms): 271 to 589 s each on 16 vCPUs (AMD EPYC, Intel Xeon).", "relaxations in r²SCAN and then in HSE06, in our DFT code, 2 runs (97 atoms): 524 s each on 16 vCPUs (AMD EPYC, Intel Xeon).", "elastic bands in r²SCAN and then in HSE06, with their ends' relaxations, in our DFT code, 7 runs (97 atoms): 2,354 to 4,372 s each on 16 vCPUs (AMD EPYC, Intel Xeon).", "elastic bands in r²SCAN and then in HSE06, with their ends' relaxations, in our DFT code, 6 runs (97 atoms): 1,821 to 3,199 s each on 32 vCPUs (AMD EPYC, Intel Xeon).", "HSE06 single point, in our DFT code, 2 runs (97 atoms): 227 to 385 s each on 16 vCPUs (AMD EPYC)."]}